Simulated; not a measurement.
{"formula": "Y2SiO5", "space_group": "C2/c", "property": "vacancy", "of": {"defect": "O vacancy", "site": ["O", "8f", 0.2036, 0.1466, 0.6751], "charge": 0}, "method": {"name": "r²SCAN supercell, relaxed in a fixed cell", "program": "dft", "known_error": "In 25 pure metals the vacancy's energy was 0.3 eV from the measured one on average and up to 1.1 eV off, and O's in twelve oxides 0.8 eV and up to 1.9; no alloy or metallic compound was checked, and of magnetic compounds only two oxides, whose O vacancies were 0.3 and 0.9 eV too high."}, "notes": ["It is in a supercell of 96 atoms that repeats every 10.4 Å.", "In the compound the chemical potential of O is at most its element's, and wherever it is lower, the vacancy costs less by as much.", "Only the neutral defect was calculated, though in a crystal with a gap a charged one may cost less.", "An element's sites are numbered in the order in which the structure lists them.", "The remaining notes are on the crystal's structure and ground state.", "The gap in r²SCAN is typically 20 to 30% too narrow, by our tests."], "values": {"formation_energy_with_its_atom_put_in_its_element_eV": 6.22, "the_same_with_no_atom_moved_eV": 6.56, "element_as": "O₂ molecules", "change_of_net_moment_muB": 0.0}, "structure": {"cell": {"a": 14.431, "b": 6.739, "c": 10.426, "beta": 122.2}, "sites": [["Y", "8f", 0.0367, 0.2446, 0.4653], ["Y", "8f", 0.1416, 0.1234, 0.8352], ["Si", "8f", 0.1814, 0.4094, 0.3075], ["O", "8f", 0.0178, 0.0954, 0.8974], ["O", "8f", 0.0898, 0.4978, 0.1415], ["O", "8f", 0.1191, 0.2133, 0.3206], ["O", "8f", 0.2036, 0.1466, 0.6751], ["O", "8f", 0.2005, 0.4319, 0.9371]], "relaxed_in": "r²SCAN", "starting_structure": "a measured one from the Crystallography Open Database"}, "ground_state": {"method": "r²SCAN", "program": "dft", "energy_above_hull_meV_per_atom": 0, "magnetic_order": "none"}, "notes_on_the_results": {"notes": ["Of the sites that DFT relaxed, the cheapest is O4.", "Relaxing moves the nearest atom, Si, by 0.22 Å inwards.", "The crystal's gap in r²SCAN is 5.46 eV, and the vacancy leaves 2.0 electrons in it, about 1.9 eV above the valence band.", "A learned potential (PET-OMat) gave DFT its first guesses, and found no other low minimum by pushing the atoms around this vacancy. Also relaxed: O2, 0.01 eV higher (its largest move is Si's 0.20 Å and its highest filled level lies about 2.1 eV above the valence band); O5, 0.05 eV higher (its largest move is Si's 0.23 Å and its highest filled level lies about 1.9 eV above the valence band); O3, 0.16 eV higher (its largest move is Si's 0.25 Å and its highest filled level lies about 1.8 eV above the valence band); O1, 0.99 eV higher."]}, "run_times": {"this_property": ["The learned potential PET-OMat, relaxations of a supercell with a vacancy (95 atoms, 5 defect positions): 1.8 min on 16 vCPUs (AMD EPYC).", "r²SCAN relaxation in a fixed cell, 6 runs (6 k-points): from 27 s (95 atoms, 6 steps) to 35 s (95 atoms, 7 steps) on 16 vCPUs (AMD EPYC), summing to 3.1 min.", "r²SCAN single point, 19 runs: from 13 s (32 atoms, 48 k-points) to 61 s (95 atoms, 6 k-points, spin-polarised) on 16 vCPUs, summing to 10 min.", "r²SCAN single point (32 atoms, 18 k-points): 11 s on 4 vCPUs (AMD EPYC).", "Together these used 4.1 vCPU-hours.", "Its runs, timed or not, include those on the perfect crystal, but not any shared ones behind its element's energy."]}}